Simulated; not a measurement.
{"formula": "Hf2CrPt9", "space_group": "P4/mmm", "property": "Bader charges", "method": {"name": "r²SCAN, with Bader's analysis of the density", "program": "our DFT code", "known_error": "In our tests on over 100 crystals, our DFT code's and VASP's mean charges of an element differed by 0.01 e in the median, and by about 0.3 e at most, in perchlorates, where our DFT code's match a calculation with all the electrons."}, "notes": ["Sites are numbered by element in the order of the structure's list, and are given only where an element's atoms differ by 0.05 e or more.", "A Bader charge is not an oxidation state: in a salt it's usually smaller, and in an alloy it also counts how the atoms share the space.", "Our own script averages the atoms' charges, and gives any maximum of the density on a bond between two like atoms of a non-metal or metalloid to those atoms.", "Electrons between the atoms, as in an electride, count as an atom's unless the density has a maximum there.", "The values leave out spin–orbit coupling.", "The remaining notes are on the crystal's structure and ground state.", "r²SCAN puts the magnetic metals Cr, Fe and Co too low in energy beside many of their compounds, so one that has been made can seem unstable, most of all where that element is among its competing phases.", "r²SCAN can give a metal moments that are too large, or that the real one lacks, and can choose the wrong order."], "caution": "The crystal's structure or ground state is in some doubt; see the notes after the results.", "structure": {"cell": {"a": 3.977, "c": 11.919}, "sites": [["Hf", "2g", 0, 0, 0.3281], ["Cr", "1a", 0, 0, 0], ["Pt", "1c", 0.5, 0.5, 0], ["Pt", "2e", 0, 0.5, 0.5], ["Pt", "2h", 0.5, 0.5, 0.3325], ["Pt", "4i", 0, 0.5, 0.1645]], "relaxed_in": "r²SCAN", "starting_structure": "a calculated one from the Alexandria database"}, "values": {"mean_charges_e": {"Hf": 2.0, "Cr": 1.14, "Pt": -0.57}, "charges_of_unlike_sites_e": {"Pt1": -0.44, "Pt2": -0.63, "Pt3": -0.64, "Pt4": -0.54}, "mean_basin_volumes_Å3": {"Hf": 11.2, "Cr": 9.9, "Pt": 17.3}}, "ground_state": {"method": "r²SCAN", "program": "our DFT code", "energy_above_hull_meV_per_atom": 4, "magnetic_order": "ferromagnetic", "kind_of_order_is_decided_in_this_method": false}, "notes_on_the_results": {"notes": ["The remaining notes are on the crystal's structure and ground state.", "The magnetic order is undecided, since the lowest states are too close to rank with confidence."]}, "run_times": {"this_property": ["Our DFT code, r²SCAN single point with Bader charges (12 atoms, 648 k-points, spin-polarised): 40 s on 16 vCPUs (AMD EPYC)."]}}